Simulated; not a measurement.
{"formula": "La3Ga2Ge4", "space_group": "C2/m", "property": "plasma frequency and Fermi velocity", "method": {"name": "r²SCAN", "program": "The DFT code and BoltzTraP2 26.3.1", "known_error": "In our tests on 28 metals, its plasma frequencies missed the measured ones by 13% in the median and were mostly too high, most of all in the magnets Fe and FeSn, at 1.7 and 2.6 times the measured."}, "notes": ["BoltzTraP2 interpolated the bands from 2023 irreducible k-points. The sums over the Fermi surface are at 300 K, without spin–orbit coupling. The plasma frequency is Drude's, unscreened. All electrons are taken to have one mean free path λ, which isn't calculated. Correlations that make electrons heavier are left out."], "caution": "The crystal's structure or ground state is in some doubt; see the notes after the results.", "values": {"plasma_frequency_eV": 3.62, "rms_fermi_velocity_1e5_m_per_s": 5.58, "resistivity_times_mean_free_path_1e-16_ohm_m2": 22.2, "lowest_plasma_frequency_eV": 2.88, "highest_plasma_frequency_eV": 4.15, "resistivity_times_mean_free_path_along_best_axis_1e-16_ohm_m2": 17.6, "resistivity_times_mean_free_path_along_worst_axis_1e-16_ohm_m2": 30.9}, "structure": {"cell": {"a": 11.678, "b": 4.279, "c": 8.64, "beta": 96.32}, "sites": [["La", "2a", 0, 0, 0], ["La", "4i", 0.3323, 0, 0.3314], ["Ga", "4i", 0.3611, 0, 0.6918], ["Ge", "4i", 0.0323, 0, 0.3637], ["Ge", "4i", 0.2995, 0, 0.964]], "relaxed_in": "r²SCAN", "starting_structure": "a calculated one from the Alexandria database"}, "ground_state": {"method": "r²SCAN", "program": "dft", "energy_above_hull_meV_per_atom": 31, "magnetic_order": "none"}, "notes_on_the_results": {"notes": ["The plasma frequency is 4.15 eV along b, 3.72 at 17° from c and 2.88 at 17° from the normal to the bc plane, with a root mean square of 3.62. On their own k-mesh, these sums have 0.38 states per eV and atom at the Fermi level.", "The resistivity times λ is 17.6 × 10⁻¹⁶ Ω m² along b, 21.8 at 18° from c and 30.9 at 18° from the normal to the bc plane, with a harmonic mean of 22.2.", "The remaining notes are on the crystal's structure and ground state.", "The crystal's relaxation moved far from the starting structure."]}, "run_times": {"this_property": ["r²SCAN single point with band energies, 7 runs (9 atoms, 225 k-points): from 12 s (bands at 112 k-points) to 67 s (bands at 2,023 k-points) on 16 vCPUs, summing to 3.2 min.", "BoltzTraP2, band interpolation and Boltzmann transport, 4 runs (9 atoms, 6 bands): from 3 s (112 irreducible k-points) to 15 s (2,023 irreducible k-points) on 4 vCPUs (AMD EPYC), summing to 25 s.", "Together these used 54 vCPU-minutes."]}}